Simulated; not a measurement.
{"formula": "Nb2Rh9Cu", "space_group": "P4/mmm", "property": "relaxed structure and formation energy", "method": {"name": "r²SCAN", "program": "dft", "known_error": "On alloys and other crystals with few anions or none in our tests, it missed measured formation enthalpies by 0.05 eV per atom and volumes by 1.5% on average. Its competing phases and elements may have used any of our builds. Put on one zero, their energies agreed within 0.13 meV per atom in nine of ten, but about one magnetic run in fifty ended in another state."}, "notes": ["A learned potential took the relaxation's first steps, and DFT finished it. No distortion of lower symmetry was looked for, except any that an order of spins or orbitals brings, so the crystal may be unstable against one.", "The hull is built from a list of measured and predicted phases of these elements, in the same method. Most of those were relaxed by a learned potential and then loosely by DFT, which in a few left the potential's cell as it was.", "In our tests the cohesive energies of 22 transition metals missed by 0.4 eV per atom on average, and a compound carries its elements' errors in proportion.", "The states at the Fermi level are averaged over about 0.1 eV.", "A label such as Rh1 counts that element's sites, in the structure's order.", "The formation energy is relative to bcc Nb, fcc Rh and fcc Cu.", "Our list of phases has no other structure of this formula, so none was compared."], "structure": {"cell": {"a": 3.842, "c": 11.465}, "sites": [["Nb", "2g", 0, 0, 0.3271], ["Rh", "1c", 0.5, 0.5, 0], ["Rh", "2e", 0, 0.5, 0.5], ["Rh", "2h", 0.5, 0.5, 0.3326], ["Rh", "4i", 0, 0.5, 0.164], ["Cu", "1a", 0, 0, 0]], "relaxed_in": "r²SCAN", "before_relaxation": {"source": "a calculated one from the Alexandria database", "space_group": "P4/mmm", "cell": {"a": 3.889, "c": 11.589}, "sites": [["Nb", "2g", 0, 0, 0.3272], ["Rh", "1c", 0.5, 0.5, 0], ["Rh", "2e", 0, 0.5, 0.5], ["Rh", "2h", 0.5, 0.5, 0.3326], ["Rh", "4i", 0, 0.5, 0.1644], ["Cu", "1a", 0, 0, 0]]}}, "values": {"formation_energy_eV_per_atom": -0.363, "energy_above_hull_meV_per_atom": 25, "cohesive_energy_eV_per_atom": 5.84, "band_gap_eV": 0.0, "states_at_fermi_level_per_eV_per_atom": 0.86, "unenhanced_sommerfeld_coefficient_mJ_per_K2_per_mol_of_atoms": 2.02, "density_g_per_cm3": 11.53, "volume_Å3_per_atom": 14.1, "magnetic_order": "none", "dimensions_of_bonding": 3, "is_polar": false, "nearest_neighbours_Å": {"Nb–Rh": 2.68, "Rh–Cu": 2.69, "Rh–Rh": 2.69}, "neighbours": {"Nb": "12 Rh (4 at 2.68, 4 at 2.72 and 4 at 2.76 Å) [cuboctahedron]", "Rh1": "8 Rh at 2.69 Å and 4 Cu at 2.72 Å [cuboctahedron]", "Rh2": "8 Rh at 2.72 Å and 4 Nb at 2.76 Å [cuboctahedron]", "Rh3": "8 Rh at 2.72 Å and 4 Nb at 2.72 Å [cuboctahedron]", "Rh4": "2 Nb at 2.68 Å, 8 Rh (2 at 2.69 and 6 at 2.72 Å) and 2 Cu at 2.69 Å [cuboctahedron]", "Cu": "12 Rh (8 at 2.69 and 4 at 2.72 Å) [cuboctahedron]"}, "shortest_distances_of_other_pairs_Å": {"Nb–Cu": 3.75, "Nb–Nb": 3.84, "Cu–Cu": 3.84}, "lowest_mixture_of_other_formulas": [{"formula": "NbRh3", "space_group": "P6_3/mmc", "share_of_atoms": 0.667, "formation_energy_eV_per_atom": -0.582, "structure_is_from": "the Materials Project"}, {"formula": "Rh", "share_of_atoms": 0.25}, {"formula": "Cu", "share_of_atoms": 0.083}], "energy_above_that_mixture_meV_per_atom": 25}, "notes_on_the_results": {"notes": ["No lower state came from starting with parallel or opposed spins."]}, "run_times": {"relaxation_and_ground_state": ["The learned potential PET-MAD, first guess at the structure, which DFT may not use (12 atoms): 16 s on 4 vCPUs (Intel Xeon).", "r²SCAN single point, 18 runs (12 atoms): from 9 s (196 k-points, light settings) to 47 s (243 k-points, spin-polarised, light settings) on 4 vCPUs (Intel Xeon), summing to 6.0 min.", "r²SCAN single point, 3 runs (24 atoms, spin-polarised, light settings): from 12 s (98 k-points) to 37 s (128 k-points) on 16 vCPUs (Intel Xeon), summing to 75 s.", "r²SCAN relaxation, 2 runs (12 atoms): 8 s (256 k-points, 5 steps) and 11 s (486 k-points, 4 steps) on 16 vCPUs (Intel Xeon).", "r²SCAN single point with band energies (12 atoms, 256 k-points, bands at 126 k-points): 13 s on 16 vCPUs (Intel Xeon).", "Together these used 54 vCPU-minutes."]}}